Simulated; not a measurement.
{"formula": "PuAsN", "space_group": "Cmcm", "property": "relaxed structure and formation energy", "method": {"name": "r²SCAN", "program": "dft", "known_error": "On compounds of Pa to Cm in our tests, with or without rVV10, it missed over 50 measured formation enthalpies by 0.07 to 0.08 eV per atom and 147 volumes by 2.2% on average."}, "notes": ["A learned potential took the relaxation's first steps, and DFT finished it. No distortion of lower symmetry was looked for, except any that an order of spins or orbitals brings, so the crystal may be unstable against one.", "The values with spin–orbit coupling rest on a further run, with no atom moved and the spins started along c. All the others leave it out. With Pa to Cm we haven't tested the coupling's effect on the formation energy against measurement, and it can differ much between functionals and between programs.", "The hull is built from a list of measured and predicted phases of these elements, in the same method. Most of those were relaxed by a learned potential and then loosely by DFT, which in a few left the potential's cell as it was.", "In our tests the cohesive energies of Th to Cm missed by up to 1 eV per atom.", "The density takes Pu's mass number as 244.", "The states at the Fermi level are averaged over about 0.1 eV.", "A partly filled 5f shell has several states in r²SCAN, and a calculation can end in one that is up to 0.1 eV per atom above the lowest, with another gap and another ranking of the magnetic orders. In our tests, r²SCAN's volumes for metals with moments on plutonium ran from 6% too small to 10% too large.", "The moments on plutonium are the spins alone, without the orbital moment, which opposes the spin and is usually as large or larger. The real moments on plutonium, and their order, may be quite different, and in many such metals they vanish.", "Plutonium has no stable isotope, so this crystal is radioactive.", "DFT can miss strong correlation in the 5f bands of plutonium, so the real states at the Fermi level may be quite different.", "r²SCAN can give a metal moments that are too large, or that the real one lacks, and can choose the wrong order."], "caution": "Some of these results are doubtful; see the notes after them.", "values": {"formation_energy_eV_per_atom": -1.122, "energy_above_hull_meV_per_atom": 70, "cohesive_energy_eV_per_atom": 4.75, "band_gap_eV": 0.0, "states_at_fermi_level_per_eV_per_atom": 0.44, "unenhanced_sommerfeld_coefficient_mJ_per_K2_per_mol_of_atoms": 1.04, "density_g_per_cm3": 10.25, "volume_Å3_per_atom": 17.97, "magnetic_order": "ferromagnetic", "kind_of_order_is_decided_in_this_method": false, "net_moment_μB_per_formula_unit": 4.13, "formation_energy_with_spin_orbit_eV_per_atom": -1.157, "band_gap_with_spin_orbit_eV": 0.0, "states_at_fermi_level_with_spin_orbit_per_eV_per_atom": 0.4, "dimensions_of_bonding": 3, "is_polar": false, "nearest_neighbours_Å": {"Pu–N": 2.26, "As–As": 2.49}, "neighbours": {"Pu": "4 N at 2.26 Å and 4 As at 3.20 Å [3 more As at 3.76 to 3.77 Å]", "As": "2 As at 2.49 Å (100° apart) and 4 Pu at 3.20 Å", "N": "4 Pu at 2.26 Å"}, "shortest_distances_of_other_pairs_Å": {"Pu–Pu": 3.55}, "lowest_mixture_of_other_formulas": [{"formula": "Pu4As3N4", "space_group": "Amm2", "share_of_atoms": 0.917, "formation_energy_eV_per_atom": -1.246, "structure_is_by_analogy": true}, {"formula": "As", "share_of_atoms": 0.083}], "energy_above_that_mixture_meV_per_atom": 20}, "structure": {"cell": {"a": 4.089, "b": 13.85, "c": 3.809}, "sites": [["Pu", "4c", 0, 0.1708, 0.25], ["As", "4c", 0, 0.4422, 0.25], ["N", "4c", 0, 0.7412, 0.25]], "relaxed_in": "r²SCAN", "before_relaxation": {"source": "a calculated one from the Alexandria database", "left_out_as_compressed": true, "compared_with": "the relaxed cell, which is over 3% larger"}}, "notes_on_the_results": {"notes": ["Through its 4 As and 4 N, Pu shares faces with 4 Pu, edges with 4 Pu, and corners with 4 Pu.", "The formation energy is relative to distorted δ-Pu (not its usual form, antiferromagnetic in r²SCAN, unlike the real metal), black As (not its usual form) and N₂ molecules.", "The crystal lies 70 meV per atom above another structure of this formula, one built by analogy with a form of CeAsN, in space group Imm2. That structure has a formation energy of −1.192 eV per atom and 18.7 Å³ per atom, and is listed with 6 atoms in its primitive cell. On its own mesh of k-points, that structure's gap is zero in r²SCAN (a full calculation may find another magnetic order, and a gap that differs by about 1 eV).", "The relaxed crystal is itself among the listed phases, one from Alexandria.", "The magnetic order is undecided, since an order that lay near or below parallel spins in rougher runs has no final run on this structure.", "A distortion to a lower symmetry strains the crystal by up to 0.6% and shifts atoms by up to 0.07 Å, which is averaged out in the structure that is given. Before that averaging, half of Pu has 4 N (1 at 2.22, 2 at 2.26 and 1 at 2.27 Å) and half has 4 N (3 at 2.27 and 1 at 2.31 Å)."]}, "run_times": {"relaxation_and_ground_state": ["The learned potential PET-OMat, first guess at the structure, which DFT may not use (6 atoms): 14 s on 4 vCPUs (Intel Xeon).", "r²SCAN single point, 9 runs (spin-polarised): from 43 s (6 atoms, 320 k-points, light settings) to 2.4 min (6 atoms, 792 k-points) on 4 vCPUs (Intel Xeon), summing to 12 min.", "r²SCAN single point, 11 runs (spin-polarised): from 15 s (12 atoms, 168 k-points, light settings) to 6.5 min (24 atoms, 108 k-points, light settings) on 16 vCPUs, summing to 18 min.", "r²SCAN single point, 2 runs (24 atoms, 210 k-points, spin-polarised): 19 to 20 min each on 32 vCPUs (Intel Xeon).", "r²SCAN relaxation, 12 runs (spin-polarised): from 32 s (12 atoms, 180 k-points, 4 steps) to 22 min (24 atoms, 96 k-points, 9 steps) on 16 vCPUs, summing to 75 min.", "r²SCAN relaxation (24 atoms, 96 k-points, spin-polarised, 29 steps): 2.0 h on 32 vCPUs (Intel Xeon).", "r²SCAN relaxation, with its SCF unconverged (24 atoms, 96 k-points, spin-polarised, 14 steps): 27 min on 16 vCPUs (Intel Xeon).", "r²SCAN single point with band energies (12 atoms, 420 k-points, bands at 294 k-points, spin-polarised): 80 s on 16 vCPUs (AMD EPYC).", "r²SCAN single point with density of states (12 atoms, 96 k-points, 768-point k-mesh for the density of states, spin-polarised): 97 s on 16 vCPUs (Intel Xeon).", "r²SCAN+SOC single point with density of states (12 atoms, 96 k-points, 768-point k-mesh for the density of states): 16 min on 16 vCPUs (Intel Xeon).", "Together these used 124 vCPU-hours."]}}